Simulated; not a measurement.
{"formula": "Pb2VBr6", "space_group": "R-3", "property": "effective masses", "method": {"name": "r²SCAN+U+rVV10 without spin–orbit coupling or phonons, as the bare bands' conductivity masses, averaged over each edge's carriers at 300 K", "program": "The DFT code and BoltzTraP2 26.3.1"}, "notes": ["A carrier's mass is the harmonic mean over directions.", "The distance to the next band is the least at one k-point, among the states within 0.1 eV of the edge.", "Spin–orbit coupling on its heavy atoms can change the masses markedly.", "The moments are held in their order, which a real crystal may have lost at 300 K. Another order, even of nearly the same energy, can halve or double a heavy mass.", "Values are capped at 50 mₑ. A heavier mass is only rough, and the interpolation's noise can make it far too light.", "These masses can depend strongly on the U, and with the same U two codes differed by a quarter in one of our tests. Real carriers in such a crystal may hop as small polarons, which are left out.", "The remaining notes are on the crystal's structure and ground state.", "In our tests on five chlorides and bromides, the gap in r²SCAN with a U was up to 1.5 eV too narrow.", "With spin–orbit coupling a gap in r²SCAN+U+rVV10 is usually too narrow, so it needn't be nearer the real one than the gap without.", "r²SCAN+U+rVV10 can choose the wrong magnetic order, or give one to a crystal that really has none."], "caution": "Some of these results are doubtful; see the notes after them.", "values": {"electron_mass_mₑ": 0.48, "electron_masses_by_direction_mₑ": {"in the ab plane": 0.49, "along c": 0.47}, "electron_density_of_states_mass_mₑ": 0.47, "effective_density_of_conduction_states_at_300_K_per_cm3": 8.1e+18, "distance_to_the_next_conduction_band_of_its_spin_eV": 0.86, "hole_mass_mₑ": 7.6, "hole_masses_by_direction_mₑ": {"in the ab plane": 5.1, "along c": "over 50"}, "hole_density_of_states_mass_mₑ": 11, "effective_density_of_valence_states_at_300_K_per_cm3": 8.7e+20, "distance_to_the_next_valence_band_of_its_spin_eV": 0.01}, "structure": {"cell": {"a": 7.298, "c": 18.291}, "sites": [["Pb", "6c", 0, 0, 0.2018], ["V", "3a", 0, 0, 0], ["Br", "18f", 0.0137, 0.4125, 0.7511]], "relaxed_in": "r²SCAN+U+rVV10 (U = 1 eV on V)", "starting_structure": "a calculated one from the Alexandria database"}, "ground_state": {"method": "r²SCAN+U+rVV10", "program": "dft", "energy_above_hull_meV_per_atom": 47, "magnetic_order": "antiferromagnetic"}, "notes_on_the_results": {"notes": ["Holes: 5.12 mₑ in the ab plane and 330 along c, with a harmonic mean of 7.63. Their density-of-states mass, with all bands and valleys, is 10.6 mₑ. At the edge's own wavevector, the next band of its spin lies 0.11 eV lower. Among the states within 0.1 eV of the edge, that vertical distance falls to about 0.01 eV.", "The magnetic cell is twice as large as the crystal's primitive cell. That folds the bands, so the next band can be the same one, brought from another wavevector.", "The remaining notes are on the crystal's structure and ground state.", "The spins lie 7.3 Å or more apart and hardly couple, so they would be paramagnetic at all but the lowest temperatures."], "on_the_method": {"known_error": "We have no test on magnets or on bands as narrow as its holes', whose masses depend strongly on the functional and the U, and whose real carriers often hop as small polarons."}}, "run_times": {"this_property": ["r²SCAN+U+rVV10 single point with band energies, 5 runs (18 atoms, 75 k-points, spin-polarised): from 18 s (bands at 20 k-points) to 2.0 min (bands at 320 k-points) on 16 vCPUs (Intel Xeon), summing to 5.3 min.", "BoltzTraP2, band interpolation and Boltzmann transport (18 atoms, 8 bands, 265 irreducible k-points): 3 s on 4 vCPUs (AMD EPYC).", "Together these used 85 vCPU-minutes."]}}